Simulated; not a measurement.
{"formula": "SiO2", "space_group": "P4_12_12", "property": "orbital make-up of the electronic states", "method": {"name": "r²SCAN, with Löwdin's projections of the states", "program": "our DFT code", "known_error": "In our tests on 61 crystals, our DFT code and VASP agreed within 0.05 eV on a centre and 1 point on a share nine times in ten, but another choice of orbitals often changes a share by 10 to 60% of itself, and typically moves a centre by 0.1 eV, or by 0.3 for an early metal's d and 0.7 for a metal's p."}, "notes": ["Our DFT code projects the states on free atoms' orbitals, made orthogonal by Löwdin's method, and our own script averages over energy, so counts and shares are approximate.", "A shell's centre is the mean energy of the middle 80% of its filled states, over all its element's atoms, and its marks are the means around their 10% and 90% points. Its count includes its share of the bonds, so a formally empty shell has one too.", "What a shell has below the lowest energy that is counted, as in the 2s bands of N, O and F, is left out, so its count can be short.", "Energies are from the valence-band top, and states are counted down to −12 eV. A shell may have gaps between its marks, so its centre is a mean and needn't be a level. Weight in a distant band can pull a mark far out, and the centre too.", "The shares of the highest filled and the lowest empty state are means over any states that are degenerate with them. Those within 0.3 eV can differ, since a flatter band nearby can outweigh that state.", "The remaining notes are on the crystal's structure and ground state.", "A real form can lie above another if it is made at high pressure or temperature. DFT can also misrank two forms, as r²SCAN puts rutile above anatase, and hcp Co above bcc.", "The gap in r²SCAN is typically 20 to 30% too narrow, by our tests."], "caution": "Some of these results are doubtful; see the notes after them.", "values": {"filled_shells": {"Si 3p": {"electrons_per_atom": 0.9, "centre_eV": -4.64, "lower_mark_eV": -6.8, "upper_mark_eV": -1.9}, "O 2p": {"electrons_per_atom": 5.2, "centre_eV": -2.76, "lower_mark_eV": -6.8, "upper_mark_eV": -0.6}}, "shares_within_0.3_eV_of_the_valence_band_top_percent": {"O 2p": 98, "Si 3p": 1, "the rest": 1}, "shares_within_0.3_eV_of_the_conduction_band_bottom_percent": {"Si 3p": 6, "O 2p": 3, "the rest": 91}, "shares_of_the_highest_filled_state_percent": {"O 2p": 99, "the rest": 1}, "shares_of_the_lowest_empty_state_percent": {"O 2p": 2, "the rest": 98}}, "structure": {"cell": {"a": 4.983, "c": 6.921}, "sites": [["Si", "4a", 0.1979, 0.1979, 0], ["O", "8b", 0.1085, 0.7617, 0.4311]], "relaxed_in": "r²SCAN", "starting_structure": "a calculated one from the Open Quantum Materials Database"}, "ground_state": {"method": "r²SCAN", "program": "our DFT code", "energy_above_hull_meV_per_atom": 7, "magnetic_order": "none"}, "notes_on_the_results": {"notes": ["The rest of the states lies in shells that aren't named, such as most elements' outer s, or in no orbital, as between the atoms. At the conduction-band bottom it is so large that the named shells are a poor description.", "The remaining notes are on the crystal's structure and ground state.", "The crystal's relaxation began in space group P2_12_12_1 with 24 atoms in the primitive cell, and ended within 0.03 Å of the higher symmetry of space group P4_12_12.", "The crystal lies 7 meV per atom above another structure of this formula, a measured one (COD 9005017) in space group P3_221."]}, "run_times": {"this_property": ["Our DFT code, r²SCAN single point with density of states (12 atoms, 100 k-points, 968-point k-mesh for the density of states): 11 s on 16 vCPUs (Intel Xeon)."]}}